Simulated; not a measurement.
{"formula": "Ca12Au5N2", "space_group": "C2/m", "property": "plasma frequency and Fermi velocity", "method": {"name": "r²SCAN", "program": "The DFT code and BoltzTraP2 26.3.1", "known_error": "In our tests on 28 metals, its plasma frequencies missed the measured ones by 13% in the median and were mostly too high, most of all in the magnets Fe and FeSn, at 1.7 and 2.6 times the measured."}, "notes": ["BoltzTraP2 interpolated the bands from 2240 irreducible k-points. The sums over the Fermi surface are at 300 K, without spin–orbit coupling. The plasma frequency is Drude's, unscreened. All electrons are taken to have one mean free path λ, which isn't calculated. Correlations that make electrons heavier are left out."], "structure": {"cell": {"a": 16.087, "b": 7.496, "c": 9.181, "beta": 106.77}, "sites": [["Ca", "4i", 0.0013, 0, 0.3243], ["Ca", "4i", 0.4997, 0, 0.6828], ["Ca", "8j", 0.1481, 0.2492, 0.0727], ["Ca", "8j", 0.1573, 0.2584, 0.5801], ["Au", "2a", 0, 0, 0], ["Au", "4i", 0.3062, 0, 0.1464], ["Au", "4i", 0.3076, 0, 0.6605], ["N", "4h", 0, 0.2458, 0.5]], "relaxed_in": "r²SCAN", "starting_structure": "a calculated one from the Alexandria database"}, "values": {"plasma_frequency_eV": 2.01, "rms_fermi_velocity_1e5_m_per_s": 3.5, "resistivity_times_mean_free_path_1e-16_ohm_m2": 44.7, "lowest_plasma_frequency_eV": 1.54, "highest_plasma_frequency_eV": 2.5, "resistivity_times_mean_free_path_along_best_axis_1e-16_ohm_m2": 30.0, "resistivity_times_mean_free_path_along_worst_axis_1e-16_ohm_m2": 70.4}, "ground_state": {"method": "r²SCAN", "program": "dft", "energy_above_hull_meV_per_atom": 64, "magnetic_order": "none"}, "notes_on_the_results": {"notes": ["The plasma frequency is 2.50 eV along b, 1.86 at 17° from the normal to the ab plane and 1.54 at 17° from a, with a root mean square of 2.01. On their own k-mesh, these sums have 0.35 states per eV and atom at the Fermi level.", "The resistivity times λ is 30.0 × 10⁻¹⁶ Ω m² along b, 51.2 at 15° from the normal to the ab plane and 70.4 at 15° from a, with a harmonic mean of 44.7."]}, "run_times": {"this_property": ["r²SCAN single point with band energies, 11 runs (19 atoms, 96 k-points): from 27 s (bands at 40 k-points) to 2.5 min (bands at 747 k-points) on 16 vCPUs (Intel Xeon), summing to 16 min.", "BoltzTraP2, band interpolation and Boltzmann transport, 5 runs (19 atoms): from 2 s (7 bands, 40 irreducible k-points) to 28 s (9 bands, 2,240 irreducible k-points) on 4 vCPUs (AMD EPYC), summing to 40 s.", "Together these used 4.3 vCPU-hours."]}}